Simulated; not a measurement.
{"formula": "ScVO3", "space_group": "R-3", "property": "effective masses", "method": {"name": "r²SCAN+U without spin–orbit coupling or phonons, as the bare bands' conductivity masses, averaged over each edge's carriers at 300 K", "program": "The DFT code and BoltzTraP2 26.3.1"}, "notes": ["A carrier's mass is the harmonic mean over directions.", "The distance to the next band is the least at one k-point, among the states within 0.1 eV of the edge.", "A density-of-states mass is that of one band with both spins which would hold as many carriers.", "The moments are held in their order, which a real crystal may have lost at 300 K. Another order, even of nearly the same energy, can halve or double a heavy mass.", "These masses can depend strongly on the U, and with the same U two codes differed by a quarter in one of our tests. Real carriers in such a crystal may hop as small polarons, which are left out.", "Coordinates of k are in the reciprocal axes of the conventional cell.", "The remaining notes are on the crystal's structure and ground state.", "In our tests on oxides, the gap in r²SCAN with a U missed measured ones by 0.5 eV on average, and was about as often too wide as too narrow.", "r²SCAN+U can choose the wrong magnetic order, or give one to a crystal that really has none."], "caution": "Some of these results are doubtful; see the notes after them.", "values": {"electron_mass_mₑ": 2.4, "electron_masses_by_direction_mₑ": {"in the ab plane": 2.5, "along c": 2.1}, "electron_density_of_states_mass_mₑ": 1.4, "effective_density_of_conduction_states_at_300_K_per_cm3": 3.9e+19, "conduction_bottom_at": "Γ", "distance_to_the_next_conduction_band_of_its_spin_eV": 0.24, "distance_to_the_conduction_bottom_of_the_other_spin_eV": 0.97, "hole_mass_mₑ": 6.6, "hole_masses_by_direction_mₑ": {"in the ab plane": 6.4, "along c": 7.1}, "hole_density_of_states_mass_mₑ": 14, "effective_density_of_valence_states_at_300_K_per_cm3": 1.4e+21, "valence_top_at": "near k = (0.13, 0.5, 0.38)", "distance_to_the_next_valence_band_of_its_spin_eV": 0.0, "distance_to_the_valence_top_of_the_other_spin_eV": 2.41}, "structure": {"cell": {"a": 5.197, "c": 14.026}, "sites": [["Sc", "6c", 0, 0, 0.1405], ["V", "6c", 0, 0, 0.3491], ["O", "18f", 0.0092, 0.3042, 0.2522]], "relaxed_in": "r²SCAN+U (U = 1 eV on V)", "starting_structure": "a calculated one from the Alexandria database"}, "ground_state": {"method": "r²SCAN+U", "program": "dft", "energy_above_hull_meV_per_atom": 46, "magnetic_order": "ferromagnetic", "kind_of_order_is_decided_in_this_method": false}, "notes_on_the_results": {"notes": ["The gap of these bands, 1.17 eV, is well under HSE06's, 2.70, but HSE06 can overstate the gaps of such compounds, so either may be the nearer.", "The remaining notes are on the crystal's structure and ground state.", "Another structure of this formula, one from the Materials Project in space group Pnma, lies 11 meV per atom below the crystal.", "The magnetic order is undecided, since the lowest states are too close to rank with confidence.", "The gap depends on the order: in r²SCAN+U and on the same k-points, another state, with opposed spins and no net moment, has a gap that is 0.26 eV wider."], "on_the_method": {"known_error": "We have no test on magnets or on bands as narrow as its holes', whose masses depend strongly on the functional and the U, and whose real carriers often hop as small polarons."}}, "run_times": {"this_property": ["r²SCAN+U single point with band energies, 6 runs (10 atoms, 8×8×8 k-mesh, spin-polarised): from 5 s (bands at 1 k-point) to 17 s (bands at 307 k-points) on 16 vCPUs (AMD EPYC), summing to 71 s.", "BoltzTraP2, band interpolation and Boltzmann transport (10 atoms, 6 bands, 475 irreducible k-points): 11 s on 4 vCPUs (Intel Xeon).", "Together these used 20 vCPU-minutes."]}}